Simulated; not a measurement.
{"formula": "LuNi2O4", "space_group": "Fd-3m", "property": "Raman spectrum", "method": {"name": "harmonic modes at Γ, from force constants by displacements in r²SCAN+U", "program": "The DFT code, with our own scripts for the modes and their symmetries", "known_error": "In our tests on 8 metals, half of 23 measured Raman lines were met within 2.1%, but three were 13 to 15% off."}, "notes": ["Only a few kinds of bond are examined in naming a mode's motion, so it may also stretch others.", "The lines' areas aren't calculated.", "Scattering by magnons is left out.", "The k-points can move a metal's low modes far: in our tests a denser mesh raised one by half in one metal, and made a large imaginary one real in another.", "The remaining notes are on the crystal's structure and ground state.", "r²SCAN+U can choose the wrong magnetic order, or give one to a crystal that really has none."], "caution": "Some of these results are doubtful; see the notes after them.", "values": {"lines_allowed_by_symmetry": 5, "strongest_line_cm-1": null, "strongest_line_percent_of_area": null, "strongest_line_efficiency_1e-9_per_cm_per_sr": null, "total_efficiency_1e-9_per_cm_per_sr": null, "lines": [{"frequency_cm-1": 56, "symmetry": "T2g", "kinetic_energy_and_motion": "Lu 77%, O 23%"}, {"frequency_cm-1": 226, "symmetry": "Eg", "kinetic_energy_and_motion": "O 100%; stretches Ni–O"}, {"frequency_cm-1": 279, "symmetry": "T2g", "kinetic_energy_and_motion": "O 87%; stretches Ni–O"}, {"frequency_cm-1": 430, "symmetry": "T2g", "kinetic_energy_and_motion": "O 90%; stretches Lu–O"}, {"frequency_cm-1": 685, "symmetry": "A1g", "kinetic_energy_and_motion": "O 100%; stretches Lu–O and Ni–O"}], "optical_modes_by_where_symmetry_allows_them": {"Raman": "A1g + Eg + 3T2g", "infrared": "4T1u", "neither Raman nor infrared": "2A2u + 2Eu + T1g + 2T2u"}}, "structure": {"origin_choice": 2, "cell": {"a": 8.598}, "sites": [["Lu", "8a", 0.125, 0.125, 0.125], ["Ni", "16d", 0.5, 0.5, 0.5], ["O", "32e", 0.2644, 0.2644, 0.2644]], "relaxed_in": "r²SCAN+U (U = 2.4 eV on Ni)", "starting_structure": "a calculated one from the Open Quantum Materials Database"}, "ground_state": {"method": "r²SCAN+U", "program": "dft", "energy_above_hull_meV_per_atom": 154, "magnetic_order": "ferromagnetic"}, "notes_on_the_results": {"notes": ["In r²SCAN+U the crystal has no gap, so any laser would be in resonance.", "Its harmonic spectrum, by frozen waves, has a mode of 81i cm⁻¹ at L, so the crystal may distort at 0 K, and all of this is for the undistorted structure. r²SCAN can invent an imaginary mode in a magnetic metal: in our test it gave a stable ferromagnet (hcp Co) a large one, in two programs.", "The remaining notes are on the crystal's structure and ground state.", "The crystal comes out as a metal with its U, which suits insulators: a U favours moments, and an order of charges or orbitals that would open a gap can be missed."]}, "run_times": {"this_property": ["r²SCAN+U finite-difference Γ-point phonons with their ground state (14 atoms, 8×8×8 k-mesh, spin-polarised): 5.8 min on 16 vCPUs (Intel Xeon)."]}}